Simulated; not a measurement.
{"formula": "Ti6Fe5Pt", "space_group": "Cmmm", "property": "orbital make-up of the electronic states", "method": {"name": "r²SCAN, with Löwdin's projections of the states", "program": "our DFT code", "known_error": "In our tests on 61 crystals, our DFT code and VASP agreed within 0.05 eV on a centre and 1 point on a share nine times in ten, but another choice of orbitals often changes a share by 10 to 60% of itself, and typically moves a centre by 0.1 eV, or by 0.3 for an early metal's d and 0.7 for a metal's p."}, "notes": ["Our DFT code projects the states on free atoms' orbitals, made orthogonal by Löwdin's method, and our own script averages over energy, so counts and shares are approximate.", "A shell's centre is the mean energy of the middle 80% of its filled states, over all its element's atoms, and its marks are the means around their 10% and 90% points. Its count includes its share of the bonds, so a formally empty shell has one too.", "Energies are from the Fermi level, and states are counted down to −12 eV, or −17 for Ti 3d. A shell may have gaps between its marks, so its centre is a mean and needn't be a level. Weight in a distant band can pull a mark far out, and the centre too.", "Densities of states are of both spins, and are converged to about 5%, except beside narrow peaks and in dips. Those at the Fermi level are averaged over about 0.1 eV, so beside a steep edge they take in its tail.", "The rest of the states lies in shells that aren't named, such as most elements' outer s, or in no orbital, as between the atoms. Most metals' empty p shells aren't projected on, so their neighbours' counts and shares take in part of that weight.", "These states are calculated without spin–orbit coupling, which would split Pt 5d.", "The remaining notes are on the crystal's structure and ground state.", "r²SCAN puts the magnetic metals Cr, Fe and Co too low in energy beside many of their compounds, so one that has been made can seem unstable, most of all where that element is among its competing phases.", "r²SCAN can give a metal moments that are too large, or that the real one lacks, and can choose the wrong order."], "structure": {"cell": {"a": 4.281, "b": 12.81, "c": 6.055}, "sites": [["Ti", "4k", 0, 0, 0.2382], ["Ti", "8n", 0, 0.3287, 0.246], ["Fe", "2b", 0.5, 0, 0], ["Fe", "4i", 0, 0.1659, 0], ["Fe", "4j", 0, 0.1657, 0.5], ["Pt", "2c", 0.5, 0, 0.5]], "relaxed_in": "r²SCAN", "starting_structure": "a calculated one from the Alexandria database"}, "values": {"filled_shells": {"Ti 3d": {"electrons_per_atom": 2.9, "centre_eV": -2.09, "lower_mark_eV": -4.3, "upper_mark_eV": -0.6}, "Fe 3d": {"electrons_per_atom": 6.9, "centre_eV": -2.02, "lower_mark_eV": -3.4, "upper_mark_eV": -0.7}, "Pt 5d": {"electrons_per_atom": 8.8, "centre_eV": -4.72, "lower_mark_eV": -5.3, "upper_mark_eV": -2.8}}, "states_at_the_fermi_level_per_eV_per_atom": 0.63, "mean_states_per_eV_per_atom_in_ranges_from_the_fermi_level": {"−1.5 to 0 eV": 1.07, "−0.3 to 0 eV": 0.69, "0 to 0.3 eV": 0.5, "0 to 1.5 eV": 0.91}, "shares_at_the_fermi_level_percent": {"Fe 3d": 49, "Ti 3d": 31, "Pt 5d": 2, "the rest": 18}, "states_at_the_fermi_level_per_eV_per_atom_of_its_element": {"Ti 3d": 0.38, "Fe 3d": 0.73, "Pt 5d": 0.18}}, "ground_state": {"method": "r²SCAN", "program": "our DFT code", "energy_above_hull_meV_per_atom": 17, "magnetic_order": "ferrimagnetic"}, "notes_on_the_results": {"notes": ["Within 1.5 eV of the Fermi level the density of states, per eV and atom and averaged over about 0.1 eV, is highest (1.41) at the lower end of that range. Within 1.5 eV of the Fermi level it is lowest (0.48) at +0.20 eV."]}, "run_times": {"this_property": ["Our DFT code, r²SCAN single point with density of states, 2 runs (12 atoms, 2,816-point k-mesh for the density of states, spin-polarised): 3.0 min (486 k-points) and 3.4 min (1,521 k-points) on 16 vCPUs (Intel Xeon)."]}}